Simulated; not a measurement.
{"formula": "MoNi6Pd", "space_group": "P4/mmm", "property": "orbital make-up of the electronic states", "method": {"name": "r²SCAN, with Löwdin's projections of the states", "program": "our DFT code", "known_error": "In our tests on 61 crystals, our DFT code and VASP agreed within 0.05 eV on a centre and 1 point on a share nine times in ten, but another choice of orbitals often changes a share by 10 to 60% of itself, and typically moves a centre by 0.1 eV, or by 0.3 for an early metal's d and 0.7 for a metal's p."}, "notes": ["Our DFT code projects the states on free atoms' orbitals, made orthogonal by Löwdin's method, and our own script averages over energy, so counts and shares are approximate.", "A shell's centre is the mean energy of the middle 80% of its filled states, over all its element's atoms, and its marks are the means around their 10% and 90% points. Its count includes its share of the bonds, so a formally empty shell has one too.", "Energies are from the Fermi level, and states are counted down to −12 eV, or −17 for Mo 4d. A shell may have gaps between its marks, so its centre is a mean and needn't be a level. Weight in a distant band can pull a mark far out, and the centre too.", "Densities of states are of both spins, and are converged to about 5%, except beside narrow peaks and in dips. Those at the Fermi level are averaged over about 0.1 eV, so beside a steep edge they take in its tail.", "The rest of the states lies in shells that aren't named, such as most elements' outer s, or in no orbital, as between the atoms. Most metals' empty p shells aren't projected on, so their neighbours' counts and shares take in part of that weight.", "The remaining notes are on the crystal's structure and ground state.", "r²SCAN can give a metal moments that are too large, or that the real one lacks, and can choose the wrong order."], "values": {"filled_shells": {"Mo 4d": {"electrons_per_atom": 5.3, "centre_eV": -3.71, "lower_mark_eV": -5.5, "upper_mark_eV": -1.2}, "Ni 3d": {"electrons_per_atom": 8.8, "centre_eV": -2.05, "lower_mark_eV": -4.1, "upper_mark_eV": -0.6}, "Pd 4d": {"electrons_per_atom": 9.4, "centre_eV": -3.3, "lower_mark_eV": -5.1, "upper_mark_eV": -0.8}}, "states_at_the_fermi_level_per_eV_per_atom": 0.57, "mean_states_per_eV_per_atom_in_ranges_from_the_fermi_level": {"−1.5 to 0 eV": 1.83, "−0.3 to 0 eV": 0.95, "0 to 0.3 eV": 0.65, "0 to 1.5 eV": 0.83}, "shares_at_the_fermi_level_percent": {"Ni 3d": 67, "Mo 4d": 13, "Pd 4d": 10, "the rest": 9}, "states_at_the_fermi_level_per_eV_per_atom_of_its_element": {"Mo 4d": 0.59, "Ni 3d": 0.51, "Pd 4d": 0.47}}, "structure": {"cell": {"a": 3.596, "c": 7.188}, "sites": [["Mo", "1a", 0, 0, 0], ["Ni", "1c", 0.5, 0.5, 0], ["Ni", "1d", 0.5, 0.5, 0.5], ["Ni", "4i", 0, 0.5, 0.241], ["Pd", "1b", 0, 0, 0.5]], "relaxed_in": "r²SCAN", "starting_structure": "a calculated one from the Alexandria database"}, "ground_state": {"method": "r²SCAN", "program": "our DFT code", "energy_above_hull_meV_per_atom": 52, "magnetic_order": "antiferromagnetic"}, "notes_on_the_results": {"notes": ["Within 1.5 eV of the Fermi level the density of states, per eV and atom and averaged over about 0.1 eV, is highest (2.43) at −1.35 eV. Within 1.5 eV of the Fermi level it is lowest (0.44) at the upper end of that range."]}, "run_times": {"this_property": ["Our DFT code, r²SCAN single point with density of states (16 atoms, 360 k-points, 1,800-point k-mesh for the density of states, spin-polarised): 1.8 min on 16 vCPUs (AMD EPYC)."]}}